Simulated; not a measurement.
{"formula": "BaTiO3", "space_group": "R3m", "property": "a dopant's or impurity's charge states, levels and formation energy", "of": {"defect": "interstitial Ru"}, "series": ["Guests between the atoms in BaTiO3 (R3m)", "Ru between the atoms in different crystals"], "results": {"r²SCAN": {"method": {"name": "r²SCAN supercell at one k-point, searched from several starting structures in PBEsol, with more supplied afterwards, corrected for its size, and set against HSE06's band edges", "program": "VASP 6.6.1 for the supercells and the alignment of the band edges, and our DFT code for the host's permittivities, gap in HSE06 and competing phases, with our own scripts for the search, the relaxations and the size correction", "known_error": "As it's run here, against 10 measured levels of interstitials (all in Si or Ge), this method was 0.08 eV off on average, or 7% of the gap (18% at worst), where guessing mid-gap is 27% off. Any that it didn't find in the gap (2) count as at its edge. That passed our mark. As it's run here, against 33 measured levels of 4d and 5d metals on a site (21 in Si or Ge), this method was 0.18 eV off on average, or 14% of the gap (35% at worst), and mostly too high, where guessing mid-gap is 26% off. Any that it didn't find in the gap (5) count as at its edge. That passed our mark. The tests of the method as it's run here weren't blind: the calculation, and our rules for which values count, were refined after results on those cases had been seen, though nothing was fitted to them. Formation energies were checked only for 8 interstitial 3d metals in Si, and were 0.43 eV (16%) from measured ones on average, and mostly too low.", "formation_energies": "They are VASP's, all lowered by 0.62 eV, which is our DFT code's difference from it on single points at a charge of +3, each with its own elements. That is because VASP's PAW files here are lighter. At a charge of +7 the shifted energy still lies about 0.35 eV above our DFT code's. The codes' difference can change with the guest's valence and bonds, so at another charge most of that shift may not apply."}, "values": {"host_band_gap_in_HSE06_eV": 3.96, "stable_charges": [7, 6, 5, 4, 3, 2, 1, 0], "further_charges_may_be_stable": true, "transition_levels": [{"charges": "+7/+6", "above_valence_band_eV": 0.46, "below_conduction_band_eV": 3.5}, {"charges": "+6/+5", "above_valence_band_eV": 0.9, "below_conduction_band_eV": 3.06}, {"charges": "+5/+4", "above_valence_band_eV": 0.96, "below_conduction_band_eV": 3.0}, {"charges": "+4/+3", "above_valence_band_eV": 1.27, "below_conduction_band_eV": 2.69}, {"charges": "+3/+2", "above_valence_band_eV": 2.19, "below_conduction_band_eV": 1.77}, {"charges": "+2/+1", "above_valence_band_eV": 2.21, "below_conduction_band_eV": 1.75}, {"charges": "+1/0", "above_valence_band_eV": 3.11, "below_conduction_band_eV": 0.85}], "formation_energy_with_fermi_level_at_valence_band_top_eV": {"+7": -5.15, "+6": -4.69, "+5": -3.79, "+4": -2.83, "+3": -1.56, "+2": 0.63, "+1": 2.84, "0": 5.95}, "formation_energy_with_fermi_level_in_mid_gap_eV": 4.37, "growth_for_these_energies": {"favours_the_defect": "most", "chemical_potentials_from_elements_at_0_K_eV": {"Ru": 0.0}, "in_equilibrium_with": ["elemental Ru"]}, "unpaired_electrons": {"+7": 1, "+6": 2, "+5": 3, "+4": 4, "+3": 3, "+2": 2, "+1": 1, "0": 0}, "capture_of_a_carrier": {"charge_before": 2, "captures": "hole", "zero_phonon_line_eV": 2.19, "relaxation_energy_eV": 0.98, "mean_phonon_energy_meV": 53, "huang_rhys_factor": 18.7, "classical_barrier_to_nonradiative_capture_eV": 0.37, "emission_peak_if_radiative_eV": 1.21, "emission_width_at_300_K_eV": 0.61}}, "bader_charges": {"method": "Bader's partition of r²SCAN's density in our DFT code, on VASP's structures and spins, in units of e. They are usually much smaller than formal charges.", "by_the_cell's_charge": {"+7": {"guest": 2.37, "nearest_neighbours": [{"element": "O", "count": 6, "mean_charge": -1.03, "in_the_perfect_crystal": -1.29}]}, "+6": {"guest": 2.24, "nearest_neighbours": [{"element": "O", "count": 6, "mean_charge": -1.1, "in_the_perfect_crystal": -1.29}]}, "+5": {"guest": 2.1, "nearest_neighbours": [{"element": "O", "count": 6, "mean_charge": -1.16, "in_the_perfect_crystal": -1.29}]}, "+4": {"guest": 1.59, "nearest_neighbours": [{"element": "O", "count": 4, "mean_charge": -1.13, "in_the_perfect_crystal": -1.29}]}, "+3": {"guest": 1.36, "nearest_neighbours": [{"element": "O", "count": 4, "mean_charge": -1.19, "in_the_perfect_crystal": -1.29}]}, "+2": {"guest": 1.04, "nearest_neighbours": [{"element": "O", "count": 4, "mean_charge": -1.24, "in_the_perfect_crystal": -1.29}]}, "+1": {"guest": 0.74, "nearest_neighbours": [{"element": "O", "count": 4, "mean_charge": -1.24, "in_the_perfect_crystal": -1.29}]}, "0": {"guest": 0.49, "nearest_neighbours": [{"element": "O", "count": 4, "mean_charge": -1.24, "in_the_perfect_crystal": -1.29}]}}}, "second_code": {"method": "Our DFT code repeated the stable states in r²SCAN as single points on VASP's structures and spins, with its own PAW files and its own energies of the elements. It then searched each for a lower electronic state, with the spin free and the atoms held. The structures, the band edges, any change in a larger supercell and any hydrogen-like estimate are taken from the first calculation, so those aren't checked.", "levels_above_valence_band": {"(+7/+6)": {"VASP_eV": 0.46, "dft_eV": 0.56, "difference_as_percent_of_the_gap": 2.6}, "(+6/+5)": {"VASP_eV": 0.9, "dft_eV": 0.99, "difference_as_percent_of_the_gap": 2.3}, "(+5/+4)": {"VASP_eV": 0.96, "dft_eV": 1.01, "difference_as_percent_of_the_gap": 1.4}, "(+4/+3)": {"VASP_eV": 1.27, "dft_eV": 1.36, "difference_as_percent_of_the_gap": 2.4}, "(+3/+2)": {"VASP_eV": 2.19, "dft_eV": 2.14, "difference_as_percent_of_the_gap": -1.4}, "(+2/+1)": {"VASP_eV": 2.21, "dft_eV": 2.27, "difference_as_percent_of_the_gap": 1.5}, "(+1/0)": {"VASP_eV": 3.11, "dft_eV": 3.19, "difference_as_percent_of_the_gap": 2.0}}, "formation_energy_from_the_elements_in_mid_gap": {"dft_eV": 4.38, "difference_as_percent": -12.4}, "search_by_charge": {"+7": "It found no state more than 0.05 eV lower.", "+6": "It found no state more than 0.05 eV lower.", "+5": "It found no state more than 0.05 eV lower.", "+4": "It found no state more than 0.05 eV lower.", "+3": "It found no state more than 0.05 eV lower.", "+2": "It found no state more than 0.05 eV lower.", "+1": "It found no state more than 0.05 eV lower.", "0": "It found no state more than 0.05 eV lower."}}, "g0w0": {"method": "Our DFT code ran G₀W₀ from r²SCAN, without spin–orbit coupling, on the host's own cell, with a k-mesh of 4×4×4, and on the defect's closed shells, with the supercell's 60 sites and one k-point. A closed shell's quasiparticle gives the level with the atoms held, and our own code corrects that for the cell's size, taking its charge as a point. VASP's energy of the relaxation that follows is added where an electron leaves, and subtracted where one arrives. A level that takes several electrons at once is the mean of its steps. These levels weren't converged in the cell's size or checked against measurements, and a d or f level can depend strongly on the functional from which G₀W₀ starts.", "host's_gap_eV": 4.08, "levels": {"(+1/0)": {"r²SCAN's_level_as_percent_of_HSE06's_gap": 79, "G₀W₀'s_level_above_its_valence_band_eV": 3.16, "as_percent_of_its_gap": 78, "steps": [{"from_charge": 0, "to_charge": 1, "G₀W₀'s_level_with_the_atoms_held_eV": 2.71, "r²SCAN's_relaxation_energy_eV": 0.45}]}}}}, "HSE06": {"method": {"name": "HSE06 supercell at one k-point, with the atoms relaxed from where r²SCAN left them after a search in PBEsol, and also from where the other hybrid did, and from the structures that were supplied afterwards, and corrected for its size", "program": "Our DFT code, after the semilocal runs in VASP 6.6.1, with our own scripts for the search, the relaxations and the size correction", "known_error": "As it's run here, against 9 measured levels of interstitials (all in Si or Ge), this method was 0.13 eV off on average, or 12% of the gap (28% at worst), where guessing mid-gap is 26% off. Any that it didn't find in the gap (2) count as at its edge. That missed our pass mark, since it lacked over a fifth of the levels. It gave no value for 1 more. As it's run here, against 33 measured levels of 4d and 5d metals on a site (21 in Si or Ge), this method was 0.12 eV off on average, or 10% of the gap (32% at worst), and mostly too high, where guessing mid-gap is 26% off. Any that it didn't find in the gap (6) count as at its edge. That passed our mark. The tests of the method as it's run here weren't blind: the calculation, and our rules for which values count, were refined after results on those cases had been seen, though nothing was fitted to them."}, "values": {"host_band_gap_eV": 4.16, "stable_charges": [7, 6, 4, 3, 2, 1, 0], "further_charges_may_be_stable": true, "transition_levels": [{"charges": "+7/+6", "above_valence_band_eV": 0.15, "below_conduction_band_eV": 4.01}, {"charges": "+6/+4", "above_valence_band_eV": 0.8, "below_conduction_band_eV": 3.36}, {"charges": "+4/+3", "above_valence_band_eV": 1.06, "below_conduction_band_eV": 3.09}, {"charges": "+3/+2", "above_valence_band_eV": 2.13, "below_conduction_band_eV": 2.03}, {"charges": "+2/+1", "above_valence_band_eV": 2.39, "below_conduction_band_eV": 1.77}, {"charges": "+1/0", "above_valence_band_eV": 3.33, "below_conduction_band_eV": 0.83}], "capture_of_a_carrier": {"charge_before": 2, "captures": "hole", "zero_phonon_line_eV": 2.13, "relaxation_energy_eV": 1.15, "mean_phonon_energy_meV": 60, "huang_rhys_factor": 19.1, "classical_barrier_to_nonradiative_capture_eV": 0.21, "emission_peak_if_radiative_eV": 0.99, "emission_width_at_300_K_eV": 0.68}}}, "DD-RSH-CAM": {"method": {"name": "DD-RSH-CAM supercell at one k-point, with the atoms relaxed from where r²SCAN left them after a search in PBEsol, and also from where the other hybrid did, and from the structures that were supplied afterwards, and corrected for its size", "program": "Our DFT code, after the semilocal runs in VASP 6.6.1, with our own scripts for the search, the relaxations and the size correction", "known_error": "As it's run here, against 9 measured levels of interstitials (all in Si or Ge), this method was 0.23 eV off on average, or 20% of the gap (54% at worst), and mostly too high, where guessing mid-gap is 26% off. Any that it didn't find in the gap (2) count as at its edge. That missed our pass mark, since it lacked over a fifth of the levels. It gave no value for 1 more. As it's run here, against 31 measured levels of 4d and 5d metals on a site (21 in Si or Ge), this method was 0.17 eV off on average, or 13% of the gap (32% at worst), and mostly too high, where guessing mid-gap is 25% off. Any that it didn't find in the gap (6) count as at its edge. That passed our mark. It gave no value for 2 more. The tests of the method as it's run here weren't blind: the calculation, and our rules for which values count, were refined after results on those cases had been seen, though nothing was fitted to them."}, "values": {"host_band_gap_eV": 5.19, "stable_charges": [7, 6, 5, 4, 3, 2, 1, 0], "further_charges_may_be_stable": true, "transition_levels": [{"charges": "+7/+6", "above_valence_band_eV": 0.65, "below_conduction_band_eV": 4.54}, {"charges": "+6/+5", "above_valence_band_eV": 0.96, "below_conduction_band_eV": 4.23}, {"charges": "+5/+4", "above_valence_band_eV": 1.07, "below_conduction_band_eV": 4.12}, {"charges": "+4/+3", "above_valence_band_eV": 1.55, "below_conduction_band_eV": 3.64}, {"charges": "+3/+2", "above_valence_band_eV": 2.7, "below_conduction_band_eV": 2.49}, {"charges": "+2/+1", "above_valence_band_eV": 3.12, "below_conduction_band_eV": 2.07}, {"charges": "+1/0", "above_valence_band_eV": 4.09, "below_conduction_band_eV": 1.1}], "capture_of_a_carrier": {"charge_before": 2, "captures": "hole", "zero_phonon_line_eV": 2.7, "relaxation_energy_eV": 1.19, "mean_phonon_energy_meV": 62, "huang_rhys_factor": 19.2, "classical_barrier_to_nonradiative_capture_eV": 0.48, "emission_peak_if_radiative_eV": 1.51, "emission_width_at_300_K_eV": 0.7}}}}, "formation_energy_from_the_elements_in_mid_gap": {"about": "The guest comes from its element at 0 K, and any atom that it replaces returns to its own, so no compound limits their chemical potentials. The Fermi level is in the middle of HSE06's gap, and each method has its own lowest charge there. The elements have r²SCAN's structures and magnetic orders in each method, but for weak moments and moves worth under 0.05 eV, and any change that r²SCAN found in a larger supercell is added in each. Unless it's noted otherwise, the r²SCAN and rev-vdW-DF2 values are VASP's, shifted by our DFT code's difference from it on single points in r²SCAN. The HSE06 value comes from the same code and supercells as its levels, with no dispersion forces. The rev-vdW-DF2 value comes from single points in VASP on r²SCAN's structures and spins, at each charge within 0.5 eV of the lowest in r²SCAN. HSE06's and rev-vdW-DF2's formation energies haven't been checked against measurements. HSE06's value rests on elemental Ru, and a hybrid is poorly suited to a metal with partly filled d bands. The shift of VASP's values is 0.62 eV downwards.", "r²SCAN": {"program": "VASP, shifted towards our DFT code", "charge": 3, "energy_eV": 4.38}, "HSE06": {"program": "our DFT code", "charge": 3, "energy_eV": 4.01, "by_charge_with_fermi_level_at_valence_band_top_eV": {"+7": -5.04, "+6": -4.89, "+4": -3.3, "+3": -2.23, "+2": -0.1, "+1": 2.29, "0": 5.61}}, "rev-vdW-DF2": {"program": "VASP, shifted towards our DFT code", "charge": 3, "energy_eV": 4.94}, "agreement": {"on_the_sign": "they agree", "spread_eV": 0.93, "spread_as_percent_of_the_mean_size": 21}}, "explaining_quantities": {"about": "These are for the first supercell, and the charges that came out stable, except those whose energy is only an estimate. Each functional relaxes from the last one's structure, and stops once it's predicted to gain under 8 meV more (16 in r²SCAN, after its first step), so distances may be a few hundredths of an Å off its own minimum, or still the last one's. One k-point can split bonds that should be equal, by as much as 6% for a soft centre in a narrow gap, and so a splitting of that size doesn't show a real distortion. A guest's move off its site may be false too. Orbitals are Kohn–Sham ones at the supercell's one k-point, which misses the band edges, and count from that functional's own valence-band top with no correction for the cell's charge, so they aren't transition levels. The nearest atoms needn't all be bonded.", "host_band_edges_on_r²SCAN's_structure_with_the_mean_potentials_aligned": {"r²SCAN": {"valence_band_top_eV": 0.0, "conduction_band_bottom_eV": 2.83}, "HSE06": {"valence_band_top_eV": -0.73, "conduction_band_bottom_eV": 3.23}}, "host_static_permittivity_in_r²SCAN_principal_values": [23.8, 46.5, 46.5], "r²SCAN": {"moments_and_shares": "within VASP's atomic spheres", "by_charge": {"+7": {"nearest_atoms_Å": {"O": [1.83, 1.84, 1.86, 1.88, 2.02, 2.04]}, "largest_move_of_a_host_atom_Å": 3.59, "the_cell's_moment_μB": 1, "moment_on_the_guest_μB": 0.64, "highest_filled_orbital": {"eV": -0.15, "percent_on_the_guest": 38}, "lowest_empty_orbital": {"eV": 0.38, "percent_on_the_guest": 49}}, "+6": {"no_atom_moved_in_this_functional": true, "nearest_atoms_Å": {"O": [1.85, 1.89, 1.89, 1.96, 2.02, 2.1]}, "largest_move_of_a_host_atom_Å": 3.56, "the_cell's_moment_μB": 2, "moment_on_the_guest_μB": 1.28, "highest_filled_orbital": {"eV": 0.23, "percent_on_the_guest": 44}, "lowest_empty_orbital": {"eV": 0.63, "percent_on_the_guest": 50}}, "+5": {"nearest_atoms_Å": {"O": [1.89, 1.94, 1.95, 2.04, 2.08, 2.09]}, "largest_move_of_a_host_atom_Å": 3.55, "the_cell's_moment_μB": 3, "moment_on_the_guest_μB": 1.96, "highest_filled_orbital": {"eV": 0.3, "percent_on_the_guest": 45}, "lowest_empty_orbital": {"eV": 1.85, "percent_on_the_guest": 63}}, "+4": {"no_atom_moved_in_this_functional": true, "nearest_atoms_Å": {"O": [1.91, 1.92, 1.93, 1.93]}, "largest_move_of_a_host_atom_Å": 0.61, "the_cell's_moment_μB": 4, "moment_on_the_guest_μB": 2.46, "highest_filled_orbital": {"eV": -0.13, "percent_on_the_guest": 4}, "lowest_empty_orbital": {"eV": 1.06, "percent_on_the_guest": 63}}, "+3": {"nearest_atoms_Å": {"O": [1.94, 1.94, 1.95, 1.95]}, "largest_move_of_a_host_atom_Å": 0.68, "the_cell's_moment_μB": 3, "moment_on_the_guest_μB": 2.12, "highest_filled_orbital": {"eV": 0.95, "percent_on_the_guest": 67}, "lowest_empty_orbital": {"eV": 2.01, "percent_on_the_guest": 67}}, "+2": {"nearest_atoms_Å": {"O": [2.03, 2.03, 2.04, 2.04]}, "largest_move_of_a_host_atom_Å": 0.56, "the_cell's_moment_μB": 2, "moment_on_the_guest_μB": 1.53, "highest_filled_orbital": {"eV": 1.3, "percent_on_the_guest": 66}, "lowest_empty_orbital": {"eV": 2.09, "percent_on_the_guest": 50}}, "+1": {"nearest_atoms_Å": {"O": [2.07, 2.08, 2.09, 2.1], "Ba": [2.56, 2.56]}, "largest_move_of_a_host_atom_Å": 0.56, "the_cell's_moment_μB": 1, "moment_on_the_guest_μB": 0.85, "highest_filled_orbital": {"eV": 1.18, "percent_on_the_guest": 70}, "lowest_empty_orbital": {"eV": 2.54, "percent_on_the_guest": 65}}, "0": {"nearest_atoms_Å": {"O": [2.07, 2.07, 2.1, 2.11]}, "largest_move_of_a_host_atom_Å": 0.6, "the_cell's_moment_μB": 0, "highest_filled_orbital": {"eV": 2.3, "percent_on_the_guest": 68}, "lowest_empty_orbital": {"eV": 2.88, "percent_on_the_guest": 2}}}}, "HSE06": {"moments_and_shares": "Hirshfeld's and Voronoi's, in our DFT code", "by_charge": {"+7": {"nearest_atoms_Å": {"O": [1.78, 1.79, 1.81, 1.82, 2.05, 2.08]}, "largest_move_of_a_host_atom_Å": 3.61, "the_cell's_moment_μB": 1, "moment_on_the_guest_μB": 0.58, "highest_filled_orbital": {"eV": -0.2, "percent_on_the_guest": 2}, "lowest_empty_orbital": {"eV": 1.53, "percent_on_the_guest": 43}}, "+6": {"nearest_atoms_Å": {"O": [1.8, 1.84, 1.86, 1.9, 2.08, 2.12]}, "largest_move_of_a_host_atom_Å": 3.6, "the_cell's_moment_μB": 2, "moment_on_the_guest_μB": 1.25, "highest_filled_orbital": {"eV": 0.18, "percent_on_the_guest": 33}, "lowest_empty_orbital": {"eV": 1.88, "percent_on_the_guest": 44}}, "+4": {"nearest_atoms_Å": {"O": [1.89, 1.9, 1.9, 1.91]}, "largest_move_of_a_host_atom_Å": 0.64, "the_cell's_moment_μB": 4, "moment_on_the_guest_μB": 2.42, "highest_filled_orbital": {"eV": -0.13, "percent_on_the_guest": 0}, "lowest_empty_orbital": {"eV": 2.25, "percent_on_the_guest": 60}}, "+3": {"nearest_atoms_Å": {"O": [1.92, 1.93, 1.93, 1.94]}, "largest_move_of_a_host_atom_Å": 0.73, "the_cell's_moment_μB": 3, "moment_on_the_guest_μB": 2.08, "highest_filled_orbital": {"eV": 1.0, "percent_on_the_guest": 60}, "lowest_empty_orbital": {"eV": 3.43, "percent_on_the_guest": 57}}, "+2": {"nearest_atoms_Å": {"O": [2.02, 2.02, 2.03, 2.03]}, "largest_move_of_a_host_atom_Å": 0.56, "the_cell's_moment_μB": 2, "moment_on_the_guest_μB": 1.45, "highest_filled_orbital": {"eV": 1.3, "percent_on_the_guest": 56}, "lowest_empty_orbital": {"eV": 3.54, "percent_on_the_guest": 39}}, "+1": {"nearest_atoms_Å": {"O": [2.05, 2.06, 2.09, 2.09], "Ba": [2.54, 2.54]}, "largest_move_of_a_host_atom_Å": 0.56, "the_cell's_moment_μB": 1, "moment_on_the_guest_μB": 0.76, "highest_filled_orbital": {"eV": 1.28, "percent_on_the_guest": 55}, "lowest_empty_orbital": {"eV": 4.04, "percent_on_the_guest": 58}}, "0": {"nearest_atoms_Å": {"O": [2.06, 2.06, 2.1, 2.1], "Ti": [2.52], "Ba": [2.56]}, "largest_move_of_a_host_atom_Å": 0.58, "the_cell's_moment_μB": 0, "highest_filled_orbital": {"eV": 2.74, "percent_on_the_guest": 65}, "lowest_empty_orbital": {"eV": 4.33, "percent_on_the_guest": 2}}}}, "DD-RSH-CAM": {"moments_and_shares": "Hirshfeld's and Voronoi's, in our DFT code", "by_charge": {"+7": {"nearest_atoms_Å": {"O": [1.82, 1.85, 1.93, 1.97, 1.97, 2.08]}, "largest_move_of_a_host_atom_Å": 3.64, "the_cell's_moment_μB": 3, "moment_on_the_guest_μB": 1.77, "highest_filled_orbital": {"eV": -0.16, "percent_on_the_guest": 3}, "lowest_empty_orbital": {"eV": 2.77, "percent_on_the_guest": 9}}, "+6": {"nearest_atoms_Å": {"O": [1.85, 1.85, 1.85, 2.06, 2.06, 2.11]}, "largest_move_of_a_host_atom_Å": 3.6, "the_cell's_moment_μB": 2, "moment_on_the_guest_μB": 1.96, "highest_filled_orbital": {"eV": -0.11, "percent_on_the_guest": 17}, "lowest_empty_orbital": {"eV": 3.07, "percent_on_the_guest": 5}}, "+5": {"nearest_atoms_Å": {"O": [1.84, 1.85, 1.87, 2.09, 2.11, 2.16]}, "largest_move_of_a_host_atom_Å": 3.59, "the_cell's_moment_μB": 3, "moment_on_the_guest_μB": 2.06, "highest_filled_orbital": {"eV": -0.09, "percent_on_the_guest": 0}, "lowest_empty_orbital": {"eV": 4.22, "percent_on_the_guest": 55}}, "+4": {"nearest_atoms_Å": {"O": [1.88, 1.89, 1.89, 1.9]}, "largest_move_of_a_host_atom_Å": 0.65, "the_cell's_moment_μB": 4, "moment_on_the_guest_μB": 2.53, "highest_filled_orbital": {"eV": -0.1, "percent_on_the_guest": 0}, "lowest_empty_orbital": {"eV": 3.21, "percent_on_the_guest": 61}}, "+3": {"nearest_atoms_Å": {"O": [1.92, 1.92, 1.92, 1.93]}, "largest_move_of_a_host_atom_Å": 0.75, "the_cell's_moment_μB": 3, "moment_on_the_guest_μB": 2.18, "highest_filled_orbital": {"eV": 0.99, "percent_on_the_guest": 60}, "lowest_empty_orbital": {"eV": 4.55, "percent_on_the_guest": 57}}, "+2": {"nearest_atoms_Å": {"O": [2.01, 2.01, 2.02, 2.02]}, "largest_move_of_a_host_atom_Å": 0.58, "the_cell's_moment_μB": 2, "moment_on_the_guest_μB": 1.51, "highest_filled_orbital": {"eV": 1.36, "percent_on_the_guest": 57}, "lowest_empty_orbital": {"eV": 4.67, "percent_on_the_guest": 34}}, "+1": {"nearest_atoms_Å": {"O": [2.05, 2.05, 2.08, 2.09], "Ba": [2.54, 2.56]}, "largest_move_of_a_host_atom_Å": 0.56, "the_cell's_moment_μB": 1, "moment_on_the_guest_μB": 0.8, "highest_filled_orbital": {"eV": 1.41, "percent_on_the_guest": 53}, "lowest_empty_orbital": {"eV": 5.17, "percent_on_the_guest": 55}}, "0": {"nearest_atoms_Å": {"O": [2.06, 2.06, 2.11, 2.11], "Ti": [2.49]}, "largest_move_of_a_host_atom_Å": 0.6, "the_cell's_moment_μB": 0, "highest_filled_orbital": {"eV": 2.98, "percent_on_the_guest": 66}, "lowest_empty_orbital": {"eV": 5.38, "percent_on_the_guest": 1}}}}}, "structure": {"host": {"relaxed_in": "r²SCAN", "relaxed_by": "our DFT code", "cell": {"a": 5.68, "c": 6.994}, "sites": [["Ba", "3a", 0, 0, 0], ["Ti", "3a", 0, 0, 0.4865], ["O", "9b", 0.1634, 0.8366, 0.3496]], "starting_structure": "a measured one from the Crystallography Open Database"}, "defect_in_r²SCAN": {"supercell_vectors_Å": [[-5.68, 6.558, -4.663], [2.84, 8.198, 4.663], [5.68, 6.558, -4.663]], "the_16_nearest_atoms_from_the_guest_by_charge_Å": {"+7": [["O", 1.26, 0.73, 1.11], ["O", -1.27, -0.75, -1.1], ["O", 1.34, -0.79, -1.02], ["O", 0.0, 1.57, -1.04], ["O", -1.46, 0.56, 1.27], ["O", -0.2, -1.57, 1.29], ["Ti", -1.91, -1.17, 2.59], ["Ba", 0.03, -3.26, -1.09], ["Ba", 2.86, -1.6, 1.09], ["Ba", 0.06, 3.26, 1.15], ["Ba", -2.8, 1.62, -1.24], ["Ba", 0.08, 0.03, -3.52], ["Ba", 2.84, 1.74, -1.25], ["Ba", 0.38, 0.16, 3.6], ["Ba", -3.16, -1.76, 0.48], ["Ti", -2.87, 1.74, 2.21]], "+6": [["O", 1.33, -0.79, -1.02], ["O", 1.31, 0.75, 1.14], ["O", -1.32, -0.75, -1.13], ["O", 0.02, 1.62, -1.1], ["O", -1.45, 0.56, 1.28], ["O", -0.24, -1.61, 1.34], ["Ti", -1.89, -1.2, 2.59], ["Ba", 0.05, 3.23, 1.15], ["Ba", 0.0, -3.26, -1.07], ["Ba", -2.81, 1.59, -1.22], ["Ba", 2.84, -1.62, 1.11], ["Ba", 0.07, 0.0, -3.49], ["Ba", 2.82, 1.7, -1.22], ["Ba", 0.37, 0.14, 3.6], ["Ba", -3.17, -1.77, 0.5], ["Ti", -2.87, 1.71, 2.23]], "+5": [["O", 1.37, -0.79, -1.04], ["O", -1.34, -0.78, -1.16], ["O", 0.01, 1.63, -1.08], ["O", 1.43, 0.81, 1.21], ["O", -1.49, 0.55, 1.34], ["O", -0.23, -1.58, 1.34], ["Ti", -1.9, -1.17, 2.59], ["Ba", -0.01, -3.25, -1.08], ["Ba", 0.03, 3.22, 1.16], ["Ba", 2.82, -1.62, 1.11], ["Ba", -2.81, 1.59, -1.22], ["Ba", 0.04, 0.01, -3.47], ["Ba", 2.8, 1.7, -1.21], ["Ba", 0.35, 0.14, 3.62], ["Ba", -3.18, -1.77, 0.5], ["Ti", -2.88, 1.7, 2.22]], "+4": [["O", 1.35, 0.74, 1.13], ["O", -1.36, 0.75, 1.13], ["O", 1.34, -0.83, -1.11], ["O", -1.35, -0.82, -1.11], ["Ba", -0.03, -2.16, 1.44], ["Ba", -0.01, 2.08, -1.57], ["Ti", -0.02, 1.82, 2.39], ["Ti", 3.01, 0.05, -0.1], ["Ti", -3.02, 0.05, -0.1], ["Ti", -0.01, -1.67, -2.58], ["O", 2.77, 1.57, -1.15], ["O", -2.79, 1.57, -1.17], ["O", -0.01, 3.2, 1.18], ["O", 2.78, -1.72, 1.17], ["O", -2.8, -1.7, 1.17], ["O", 0.0, -0.06, -3.49]], "+3": [["O", -1.36, 0.79, 1.14], ["O", 0.02, 1.58, -1.14], ["O", 0.04, -1.57, 1.15], ["O", 1.4, -0.78, -1.11], ["Ba", 1.92, 1.02, 1.49], ["Ba", -1.87, -1.07, -1.57], ["Ti", -1.56, 2.54, -0.09], ["Ti", 1.41, -2.63, -0.09], ["Ti", -1.57, -0.92, 2.37], ["Ti", 1.4, 0.79, -2.56], ["O", 0.02, -3.23, -1.13], ["O", -2.78, -1.63, 1.19], ["O", -2.79, 1.65, -1.16], ["O", 0.07, 3.24, 1.18], ["O", 0.02, -0.01, -3.49], ["O", 0.05, 0.03, 3.54]], "+2": [["O", -0.02, -1.65, 1.17], ["O", 1.42, 0.84, 1.19], ["O", -1.46, -0.81, -1.16], ["O", -0.03, 1.68, -1.15], ["Ba", -1.85, 1.09, 1.38], ["Ba", 1.78, -1.02, -1.52], ["Ti", 1.52, -0.87, 2.31], ["Ti", -1.42, -2.57, -0.14], ["Ti", 1.51, 2.53, -0.13], ["Ti", -1.42, 0.83, -2.51], ["O", 2.79, -1.61, 1.17], ["O", -0.03, 0.02, -3.45], ["O", 2.79, 1.68, -1.17], ["O", -0.04, -3.25, -1.18], ["O", -0.08, 0.05, 3.48], ["O", -2.93, -1.57, 1.2]], "+1": [["O", 1.45, 0.88, 1.19], ["O", -0.11, -1.74, 1.14], ["O", -0.12, 1.67, -1.24], ["O", -1.52, -0.82, -1.19], ["Ba", -1.96, 1.01, 1.3], ["Ba", 1.69, -1.08, -1.59], ["Ti", 1.35, -0.88, 2.16], ["Ti", 1.35, 2.36, -0.15], ["Ti", -1.49, -2.54, -0.19], ["Ti", -1.5, 0.77, -2.56], ["O", 2.7, -1.64, 1.1], ["O", 2.69, 1.62, -1.23], ["O", -0.15, 0.01, 3.39], ["O", -0.16, 3.28, 1.13], ["O", -0.11, -3.27, -1.24], ["O", -0.1, -0.02, -3.51]], "0": [["O", 1.45, 0.94, 1.14], ["O", -0.1, -1.74, 1.12], ["O", -0.1, 1.69, -1.24], ["O", -1.51, -0.78, -1.24], ["Ti", 1.33, -0.79, 2.07], ["Ba", -1.96, 1.11, 1.3], ["Ba", 1.75, -1.03, -1.63], ["Ti", 1.36, 2.44, -0.21], ["Ti", -1.44, -2.45, -0.22], ["Ti", -1.46, 0.82, -2.57], ["O", 2.74, -1.6, 1.07], ["O", -0.13, 0.06, 3.37], ["O", 2.73, 1.67, -1.27], ["O", -0.07, -3.24, -1.28], ["O", -0.14, 3.35, 1.11], ["O", -0.07, 0.02, -3.54]]}}}, "notes": {"on all the methods": ["Charges from +7 to 0 were calculated, in a supercell of 60 atoms whose images lie 9.8 Å apart. There, at one mean-value k-point, away from Γ, VASP relaxed 147 defect structures with PBEsol, and then, with r²SCAN, the best at each charge that the defect held. A relaxation stops, often at its first step in the second functional, once it is predicted to gain under 4 meV more in the first or 8 meV in the second (16 after its first step), and that gain is counted. One that runs out of steps may have up to 50 meV left. The size correction (after Kumagai and Oba) uses a static permittivity of 24 to 47 by axis. Of the structures in PBEsol, 84 began from random places, at charges of +6, +5, +4, +3, +2, +1 and 0, and six of these came to no usable end. Where PBEsol left other forms near the best there, the lowest few were relaxed in r²SCAN too. Last, five in PBEsol began from the best structure of a nearby charge. That stage, with its finds carried to nearby charges, lowered the first supercell's own state by 0.06 eV at +6, 0.09 eV at +5, 0.11 eV at +3, 0.12 eV at +2, 0.16 eV at +1 and 0.18 eV at 0. After all that, three more structures were supplied, since other runs of ours suggested a lower state or a further stable charge. At +7, +6 and +5 there were three that we had reached by relaxations, at this charge or others, from a starting structure with the guest in a host atom's place and that atom beside it. Each was relaxed in r²SCAN in the first supercell. That lowered r²SCAN's own state by 1.29 eV at +6 and 0.63 eV at +5. At +7 it gave the only state that the defect holds by itself in r²SCAN. This study's search in PBEsol hadn't reached +7. Each form that we had reached so was also tried in PBEsol at any nearby charge where it seemed promising, and only the best were supplied.", "With r²SCAN, VASP also ran the states that are stable or nearly so in a larger supercell, of 130 atoms whose images lie 12.7 Å apart, but at a charge of +6, a carrier that was held in the first cell didn't stay localised there by our test, which can be too strict. So they all keep the first cell's energies, of which that state's is less sure than usual.", "But for what was supplied, only its likeliest places and some random ones were calculated, so a lower one may have been missed.", "A guest that takes a host atom's site, and leaves that atom between the others, can count as this defect too, but the search often misses such forms. The values aren't compared with those of the two as separate defects, which may cost less.", "Only the nearest neighbours are listed, so longer bonds may be left out.", "Every value leaves out spin–orbit coupling, which in r²SCAN hardly changes the host's gap.", "The host was relaxed with its symmetry kept. On a coarser k-mesh that both codes took, VASP's gap with the supercell's PAW files differs from our DFT code's in HSE06 by −0.079 eV (−2.0%), and in DD-RSH-CAM by −0.089 eV (−1.8%). The conduction-band bottom is set by our DFT code's gap, so depths below it from VASP's cells would change by as much against VASP's own.", "DD-RSH-CAM's share of exact exchange comes from the electronic permittivity in r²SCAN, and wasn't made self-consistent. Fitted to the screening in the random-phase approximation on r²SCAN's bands, its inverse range is 1.46 Å⁻¹.", "The search can still miss a lower structure. In 91 settled defects of a random sample, twelve further random starting structures at each charge that they held lowered the least energy at some Fermi level by over 0.1 eV in 11, in r²SCAN's first supercell. The median of those falls was 0.4 eV (17% of the gap), and the largest 1.9 eV. Counting unstable charges too, 27 of 424 states fell by over 0.1 eV. This record's values include no such further random structures.", "At a charge of +6, +5, +3, +2, +1 and 0, the stage with random starts replaced the search's earlier state, for a gain of under 0.5 eV. That earlier state didn't go on to any larger supercell or hybrid, where it could be the lower. ", "To scale any error here, 0.1 eV is 2.5% of this crystal's gap in HSE06. The tests and other runs of ours that the methods' notes cite mostly used earlier builds of the programs."], "on r²SCAN": ["Aligned by the mean electrostatic potential, HSE06's valence-band top lies 0.73 eV below r²SCAN's, and its conduction-band bottom 0.41 eV above r²SCAN's, whose gap is 2.83 eV with the supercell's settings. Unless it is said below, a deep level stays put while those edges move, so its depth changes by that edge's shift.", "At a charge of +2, with two unpaired electrons and 77% of the atoms' spin on one Ru, it has 4 O at 2.03 Å. At a charge of +1, with one unpaired electron and 73% of the atoms' spin on one Ru, it has 4 O at 2.07 to 2.10 Å. At a charge of +3, with three unpaired electrons and 74% of the atoms' spin on one Ru, it has 4 O at 1.94 Å. At a charge of +4, with four unpaired electrons and 64% of the atoms' spin on one Ru, it has 4 O at 1.92 Å. At a charge of 0, it has 4 O at 2.07 to 2.11 Å.", "At a charge of +2 the defect can capture a hole from the valence-band top, which frees 2.19 eV. The atoms then move, by 2.4 amu^½ Å in mass-weighted distance, and give 0.98 eV to phonons, so the emission peaks at 1.21 eV. Of that relaxation, 0.37 eV is the correction for the cell's size, mostly for the ions' polarisation beyond it. The motion and its forces are only those within the cell. By the forces that set off that motion, the phonons' mean energy is 53 meV, and so the Huang–Rhys factor is 19. That makes the band 0.54 eV wide at half its height in the cold, and 0.61 eV at 300 K. The two states' parabolas cross 0.37 eV up, which is the classical barrier to capture without light. Any error in HSE06's gap passes into these energies. Stiff modes rule the phonons' mean energy, so the Huang–Rhys factor is a lower bound. This isn't the light of a transition within Ru's own d or f shells, which wasn't calculated. The hole is taken from its band's edge, though by this method it first traps itself in this crystal, by 0.28 eV, which would lower the zero-phonon line by as much. In our tests of an earlier version of this method in GaN, emission peaks were 0.15 to 0.9 eV too low, or 4 to 26% of its gap.", "Where Ru has a partly filled d or f shell, its levels are less sure, since r²SCAN misplaces such a shell. No run was made at a negative charge, since the search stops where PBEsol shows no level of the defect's own for more electrons, so such a state isn't ruled out. At a charge of +7 the correction for the cell's size is 3.5 eV. It takes the charge as a point, and hasn't been tested here at so high a charge, so what rests on that state is less sure than usual. The study stops at a charge of +7, though the defect may have more electrons to lose. So a level may be missing, and the formation energy too high where the Fermi level is low.", "With the Fermi level less than 0.78 eV above the valence-band top its energy is below zero, so it would form until it had pushed the Fermi level back.", "The size correction reaches 3.5 eV, so the energy at a charge of +7, +6 and +5 is less sure. The level (+7/+6) lies inside r²SCAN's own valence band, and would leave the gap if it moved with that edge to HSE06's. The charges +5 and +2 are stable by 0.03 eV at most, which is within this method's error, so they may not all be stable. Its structure at a charge of +7, +6 and +5 isn't described here, and may differ by bonds that are broken or made. In such a compound of Ti, HSE06's gap may be too wide as well as too narrow, and the levels' depths err with it. The edges' error also passes into the formation energies of charged states, and of those with a shallow or localised carrier.", "The chemical potentials rest on energies at 0 K in r²SCAN, by our DFT code, of the elements, the host and any competing phases, each relaxed within its symmetry and searched for lower magnetic states in small cells. Those phases were picked from lists of known and predicted crystals by earlier calculations and learned potentials' estimates, so one may have been missed. Unmeasured cells that seem to be only the host with a little of the guest weren't counted.", "At a charge of +7, +6 and +5 it has in effect taken one Ti's site in the first supercell, so the atom without a site is the host's."], "on HSE06": ["Our DFT code then relaxed the perfect cell and eleven of the defect's structures in HSE06, on the same lattice. The perfect cell's atoms moved by up to 0.04 Å, which gained 0.23 eV, and the defect's structures were given the same moves beforehand. The valence-band top and the gap of 4.16 eV are HSE06's by our DFT code for the crystal's own cell, whose atoms were relaxed likewise, but on a k-mesh and with its symmetry kept. That widened the gap by 0.20 eV.", "At each structure's end our DFT code searched for a lower electronic state, with the net spin free. The atoms were held in that search, so it can miss a state that is lower only once they have moved. For the states that count it found none more than 0.03 eV lower.", "At a charge of +6 the defect was also relaxed from the structure and spin that it has in DD-RSH-CAM, which gave no clearly lower state that it holds tightly. Last, this hybrid relaxed the defect straight from each supplied structure. At +7, +6 and +5 that gave the state that counts, whose gain on relaxing is from there.", "As the Fermi level rises through the gap, the defect's charge goes from +7 to +6, then +4, then +3, then +2, then +1, then 0. (+7/+6) lies 0.15 eV above the valence-band top and 4.01 eV below the conduction-band bottom. (+6/+4) lies 0.80 eV above the valence-band top and 3.36 eV below the conduction-band bottom. It takes more than one electron at once, but there the charge +5 lies 0.01 eV higher, so near that a negative U isn't shown. (+4/+3) lies 1.06 eV above the valence-band top and 3.09 eV below the conduction-band bottom. (+3/+2) lies 2.13 eV above the valence-band top and 2.03 eV below the conduction-band bottom. (+2/+1) lies 2.39 eV above the valence-band top and 1.77 eV below the conduction-band bottom. (+1/0) lies 3.33 eV above the valence-band top and 0.83 eV below the conduction-band bottom. No negative state was found to be stable in the gap.", "Counting from the valence-band top, the study from r²SCAN's energies, in HSE06's gap of 3.96 eV on r²SCAN's structure, has (+7/+6) at 0.46 eV; (+6/+5) at 0.90 eV; (+5/+4) at 0.96 eV; (+4/+3) at 1.27 eV; (+3/+2) at 2.19 eV; (+2/+1) at 2.21 eV; (+1/0) at 3.11 eV.", "At a charge of +2, with two unpaired electrons and 72% of the atoms' spin on one Ru, it has 4 O at 2.02 Å. At a charge of +3, with three unpaired electrons and 69% of the atoms' spin on one Ru, it has 4 O at 1.93 Å, and 2 Ba atoms have moved 0.6 to 0.7 Å away from it. At a charge of +1, with one unpaired electron and 71% of the atoms' spin on one Ru, it has 4 O at 2.05 to 2.09 Å. At a charge of +4, with four unpaired electrons and 61% of the atoms' spin on one Ru, it has 4 O at 1.90 Å. At a charge of 0, it has 4 O at 2.06 to 2.10 Å.", "The defect's own relaxation in HSE06 gained 0.40 eV at +7, 0.33 eV at +6, 0.26 eV at +5, 0.12 eV at +4, 0.12 eV at +3, 0.05 eV at +2, 0.07 eV at +1 and 0.08 eV at 0.", "At a charge of +2 the defect can capture a hole from the valence-band top, which frees 2.13 eV. The atoms then move, by 2.8 amu^½ Å in mass-weighted distance, and give 1.15 eV to phonons, so the emission peaks at 0.99 eV. Of that relaxation, 0.43 eV is the correction for the cell's size, mostly for the ions' polarisation beyond it. The motion and its forces are only those within the cell. By the forces that set off that motion, the phonons' mean energy is 60 meV, and so the Huang–Rhys factor is 19. That makes the band 0.62 eV wide at half its height in the cold, and 0.68 eV at 300 K. The two states' parabolas cross 0.21 eV up, which is the classical barrier to capture without light. Any error in HSE06's gap passes into these energies. Stiff modes rule the phonons' mean energy, so the Huang–Rhys factor is a lower bound. This isn't the light of a transition within Ru's own d or f shells, which wasn't calculated. This hybrid's light, as it's calculated here, wasn't checked against measurement.", "Where Ru has a partly filled d or f shell, its levels are less sure, since its starting structures and spins come mostly from semilocal functionals, and a hybrid too can misplace such a shell. No run was made at a negative charge, since the search stops where PBEsol shows no level of the defect's own for more electrons, so such a state isn't ruled out. That near the valence-band top, and at so high a charge, (+7/+6) may not lie in the gap at all, given the error of the correction for the cell's size. At a charge of +7 the correction for the cell's size is 1.0 eV. It takes the charge as a point, and hasn't been tested here at so high a charge, so what rests on that state is less sure than usual. The study stops at a charge of +7, though the defect may have more electrons to lose. So a level may be missing where the Fermi level is low.", "In such a compound of Ti, HSE06's gap may be too wide as well as too narrow, and the levels' depths err with it.", "At a charge of +7 and +6 it has in effect taken one Ti's site in the first supercell, so the atom without a site is the host's."], "on DD-RSH-CAM": ["Our DFT code then relaxed the perfect cell and eleven of the defect's structures in DD-RSH-CAM, on the same lattice. The perfect cell's atoms moved by up to 0.04 Å, which gained 0.33 eV, and the defect's structures were given the same moves beforehand. The valence-band top and the gap of 5.19 eV are DD-RSH-CAM's by our DFT code for the crystal's own cell, whose atoms were relaxed likewise, but on a k-mesh and with its symmetry kept. That widened the gap by 0.26 eV. DD-RSH-CAM's share of exact exchange falls from 100% at short range to 19% at long range, which is the inverse of the crystal's electronic permittivity, and is half way between at 0.3 Å. Where a band edge is made of d levels whose shell isn't full, DD-RSH-CAM's gap can be far too wide: by 1 to 3 eV in the monoxides from MnO to NiO (Liu et al., 2020, J. Phys.: Condens. Matter 32, 015502). In our tests it is 0.7 eV too wide in TiO₂, whose shell is empty, and in LiCoO₂, whose cobalt has no moment, it is 6.5 eV where HSE06 gives 4.2.", "At each structure's end our DFT code searched for a lower electronic state, with the net spin free. The atoms were held in that search, so it can miss a state that is lower only once they have moved. At a charge of +7 the state that counts is that search's, with three unpaired electrons, and lies 0.19 eV below the state with one unpaired electron from which the search began, which is part of its gain on relaxing.", "At a charge of +6 the defect was also relaxed from the structure and spin that it has in HSE06, which gave no clearly lower state that it holds tightly. Last, this hybrid relaxed the defect straight from each supplied structure. At +7, +6 and +5 that gave the state that counts, whose gain on relaxing is from there.", "As the Fermi level rises through the gap, the defect's charge goes from +7 to +6, then +5, then +4, then +3, then +2, then +1, then 0. (+7/+6) lies 0.65 eV above the valence-band top and 4.54 eV below the conduction-band bottom. (+6/+5) lies 0.96 eV above the valence-band top and 4.23 eV below the conduction-band bottom. (+5/+4) lies 1.07 eV above the valence-band top and 4.12 eV below the conduction-band bottom. (+4/+3) lies 1.55 eV above the valence-band top and 3.64 eV below the conduction-band bottom. (+3/+2) lies 2.70 eV above the valence-band top and 2.49 eV below the conduction-band bottom. (+2/+1) lies 3.12 eV above the valence-band top and 2.07 eV below the conduction-band bottom. (+1/0) lies 4.09 eV above the valence-band top and 1.10 eV below the conduction-band bottom. No negative state was found to be stable in the gap.", "Counting from the valence-band top, the study from r²SCAN's energies, in HSE06's gap of 4.0 eV, has (+7/+6) at 0.46 eV; (+6/+5) at 0.90 eV; (+5/+4) at 0.96 eV; (+4/+3) at 1.27 eV; (+3/+2) at 2.19 eV; (+2/+1) at 2.21 eV; (+1/0) at 3.11 eV. That puts (+7/+6) 3.50 eV, (+6/+5) 3.06 eV, (+5/+4) 3.00 eV, (+4/+3) 2.69 eV, (+3/+2) 1.77 eV, (+2/+1) 1.75 eV and (+1/0) 0.85 eV below HSE06's conduction-band bottom.", "At a charge of +2, with two unpaired electrons and 76% of the atoms' spin on one Ru, it has 4 O at 2.02 Å. At a charge of +3, with three unpaired electrons and 72% of the atoms' spin on one Ru, it has 4 O at 1.92 Å, and 2 Ba atoms have moved 0.6 to 0.7 Å away from it. At a charge of +1, with one unpaired electron and 73% of the atoms' spin on one Ru, it has 4 O at 2.05 to 2.09 Å. At a charge of +4, with four unpaired electrons and 63% of the atoms' spin on one Ru, it has 4 O at 1.89 Å. At a charge of 0, it has 4 O at 2.06 to 2.11 Å and 1 Ti at 2.49 Å.", "The defect's own relaxation in DD-RSH-CAM gained 0.85 eV at +7, 0.67 eV at +6, 0.42 eV at +5, 0.22 eV at +4, 0.21 eV at +3, 0.08 eV at +2, 0.13 eV at +1 and 0.12 eV at 0.", "At a charge of +2 the defect can capture a hole from the valence-band top, which frees 2.70 eV. The atoms then move, by 3.0 amu^½ Å in mass-weighted distance, and give 1.19 eV to phonons, so the emission peaks at 1.51 eV. Of that relaxation, 0.43 eV is the correction for the cell's size, mostly for the ions' polarisation beyond it. The motion and its forces are only those within the cell. By the forces that set off that motion, the phonons' mean energy is 62 meV, and so the Huang–Rhys factor is 19. That makes the band 0.64 eV wide at half its height in the cold, and 0.70 eV at 300 K. The two states' parabolas cross 0.48 eV up, which is the classical barrier to capture without light. Any error in DD-RSH-CAM's gap passes into these energies. Stiff modes rule the phonons' mean energy, so the Huang–Rhys factor is a lower bound. This isn't the light of a transition within Ru's own d or f shells, which wasn't calculated. This hybrid's light, as it's calculated here, wasn't checked against measurement.", "Where Ru has a partly filled d or f shell, its levels are less sure, since its starting structures and spins come mostly from semilocal functionals, and a hybrid too can misplace such a shell. No run was made at a negative charge, since the search stops where PBEsol shows no level of the defect's own for more electrons, so such a state isn't ruled out. At a charge of +7 the correction for the cell's size is 1.1 eV. It takes the charge as a point, and hasn't been tested here at so high a charge, so what rests on that state is less sure than usual. The study stops at a charge of +7, though the defect may have more electrons to lose. So a level may be missing where the Fermi level is low.", "The charge +5 is stable by only 0.06 eV, which is within this method's error, so it may not be stable at all.", "The search can miss holes that are trapped on separate anions, and the hybrid was given a further start for them only where its notes say so, on one choice of atoms. So a state with several holes may lie lower than any here, by some tenths of an eV or more, which would move or add levels on the valence band's side.", "At a charge of +7, +6 and +5 it has in effect taken one Ti's site in the first supercell, so the atom without a site is the host's."]}, "run_times": ["HSE06 single point, with a search for lower states, in our DFT code, 2 runs (60 to 61 atoms): 247 to 1,893 s each on 8 vCPUs (AMD EPYC, Intel Xeon).", "HSE06 relaxation, with a search for lower states, in our DFT code, 10 runs (60 to 61 atoms): 240 to 2,924 s each on 8 vCPUs (AMD EPYC, Intel Xeon).", "HSE06 band edges of the host in our DFT code (5 atoms): 7 s on 16 vCPUs (AMD EPYC).", "HSE06 relaxation of the host's own cell in our DFT code (5 atoms): 13 s on 8 vCPUs (AMD EPYC).", "HSE06 band edges of the host in our DFT code (5 atoms): 16 s on 8 vCPUs (Intel Xeon).", "DD-RSH-CAM single point, with a search for lower states, in our DFT code, 2 runs (60 to 61 atoms): 341 to 1,571 s each on 8 vCPUs (AMD EPYC).", "DD-RSH-CAM relaxation, with a search for lower states, in our DFT code, 11 runs (60 to 61 atoms): 403 to 7,664 s each on 8 vCPUs (AMD EPYC, Intel Xeon).", "DD-RSH-CAM band edges of the host in our DFT code (5 atoms): 13 s on 16 vCPUs (AMD EPYC).", "DD-RSH-CAM relaxation of the host's own cell in our DFT code (5 atoms): 23 s on 8 vCPUs (AMD EPYC).", "DD-RSH-CAM band edges of the host in our DFT code (5 atoms): 83 s on 8 vCPUs (Intel Xeon).", "HSE06 relaxation, with a search for lower states, in our DFT code, 3 runs (61 atoms): 26 to 42 s each on one H100.", "DD-RSH-CAM relaxation, with a search for lower states, in our DFT code, 4 runs (60 to 61 atoms): 30 to 158 s each on one H100.", "HSE06 single point of a reference in our DFT code (2 atoms): 45 s on 8 vCPUs (AMD EPYC).", "r²SCAN single point, with a search for lower states, in our DFT code, 9 runs (60 to 61 atoms): 25 to 169 s each on 8 vCPUs (AMD EPYC, AMD EPYC 9755, Intel Xeon).", "r²SCAN single point of a reference in our DFT code (2 atoms): 10 s on 8 vCPUs (AMD EPYC).", "G₀W₀ of the host in our DFT code (5 atoms): 6 s on 16 vCPUs (AMD EPYC).", "G₀W₀ of a doped supercell in our DFT code (61 atoms): 164 s on 16 vCPUs (Intel Xeon)."]}